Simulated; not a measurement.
{"formula": "Cs2K2IrO6", "space_group": "C2/m", "property": "electric field gradients and quadrupole couplings", "method": {"name": "r²SCAN", "program": "dft", "known_error": "These runs use the DFT code's usual PAW data, as the ground state did."}, "notes": ["The gradients are for atoms at rest. Vzz is the tensor's principal value of largest size. A coupling is the size of eQVzz/h, for the isotope's tabulated quadrupole moment Q (Stone, IAEA, INDC(NDS)-0833, 2021). A site's number counts its element's sites in the structure's order.", "Spin–orbit coupling is left out, which can move the gradients at and beside Ir. In our tests it moved some heavy elements' by next to nothing, and Bi's in Bi₂Se₃ by over half.", "The gradients are those of the magnetic state, whose order, uneven filling of the orbitals or slight distortion can give a site a gradient or an asymmetry that the structure's symmetry forbids. Where it makes a site's atoms differ, the largest is given. An NQR line leaves out the hyperfine field of that order, which would split it.", "The gradient at Ir depends on how its open d shell is filled, which spin–orbit coupling, left out here, can change. In our tests on four salts of Fe with nearly degenerate d orbitals, the splittings were mostly 1.6 to 3 times too large.", "The remaining notes are on the crystal's structure and ground state.", "The magnetic orders were compared without spin–orbit coupling, which is strong on Ir, and can change which is lowest.", "r²SCAN can choose the wrong magnetic order, or give one to a crystal that really has none."], "caution": "The crystal's structure or ground state is in some doubt; see the notes after the results.", "values": {"sites": {"Cs": {"Vzz_1e21_V_per_m2": -10.1, "asymmetry": 0.43, "isotope": "133Cs", "quadrupole_coupling_size_MHz": 0.835, "highest_NQR_line_MHz": 0.176}, "K": {"Vzz_1e21_V_per_m2": 2.85, "asymmetry": 0.21, "isotope": "39K", "quadrupole_coupling_size_MHz": 4.16, "highest_NQR_line_MHz": 2.09}, "Ir": {"Vzz_1e21_V_per_m2": 26.2, "asymmetry": 0.03, "Vzz_axis": "towards a neighbouring O", "isotope": "191Ir", "quadrupole_coupling_size_MHz": 517, "highest_NQR_line_MHz": 259}, "O1": {"Vzz_1e21_V_per_m2": 4.64, "asymmetry": 0.02, "isotope": "17O", "quadrupole_coupling_size_MHz": 2.87, "highest_NQR_line_MHz": 0.861}, "O2": {"Vzz_1e21_V_per_m2": -7.23, "asymmetry": 0.5, "isotope": "17O", "quadrupole_coupling_size_MHz": 4.48, "highest_NQR_line_MHz": 1.28}}}, "structure": {"cell": {"a": 6.585, "b": 10.599, "c": 6.755, "beta": 107.66}, "sites": [["Cs", "4g", 0, 0.1791, 0], ["K", "4h", 0, 0.3441, 0.5], ["Ir", "2c", 0, 0, 0.5], ["O", "4i", 0.1735, 0, 0.3265], ["O", "8j", 0.1736, 0.126, 0.666]], "relaxed_in": "r²SCAN", "starting_structure": "a calculated one from the Alexandria database"}, "ground_state": {"method": "r²SCAN", "program": "dft", "energy_above_hull_meV_per_atom": 82, "magnetic_order": "antiferromagnetic", "kind_of_order_is_decided_in_this_method": false}, "notes_on_the_results": {"notes": ["By Löwdin's projections in the DFT code, Ir's d orbitals hold 6.37 electrons, and dxy + dx²−y² − (dxz + dyz)/2 − dz² is +0.27, with z along the axis of Vzz. These counts move charge from anions to cations, so they compare only between sites with like neighbours, and to about 0.03 electron. A positive imbalance makes Vzz more positive, but uneven p orbitals, which aren't counted, often outweigh it.", "The gradient at Ir is less sure than the known error says.", "The remaining notes are on the crystal's structure and ground state.", "The magnetic order is undecided, since the lowest states are too close to rank with confidence.", "Without a U, the gap in r²SCAN of a compound with moments on an open d shell can be several times too narrow.", "We don't give the band gap with spin–orbit coupling, which is in doubt."]}, "run_times": {"this_property": ["r²SCAN single point with electric field gradients (22 atoms, 256 k-points, spin-polarised): 1.8 min on 16 vCPUs (Intel Xeon).", "r²SCAN single point (22 atoms, 256 k-points, spin-polarised): 2.9 min on 16 vCPUs (Intel Xeon).", "Together these used 75 vCPU-minutes."]}}